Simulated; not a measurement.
{"formula": "Mg2FeO4", "space_group": "Cmmm", "property": "effective masses", "method": {"name": "r²SCAN+U without spin–orbit coupling or phonons, as the bare bands' conductivity masses, averaged over each edge's carriers at 300 K", "program": "The DFT code and BoltzTraP2 26.3.1", "known_error": "We have no test on magnets, whose masses depend strongly on the functional and the U."}, "notes": ["A carrier's mass is the harmonic mean over directions.", "The distance to the next band is the least at one k-point, among the states within 0.1 eV of the edge.", "The moments are held in their order, which a real crystal may have lost at 300 K. Another order, even of nearly the same energy, can halve or double a heavy mass.", "These masses can depend strongly on the U, and with the same U two codes differed by a quarter in one of our tests. Real carriers in such a crystal may hop as small polarons, which are left out.", "The remaining notes are on the crystal's structure and ground state.", "In our tests on oxides, the gap in r²SCAN with a U missed measured ones by 0.5 eV on average, and was about as often too wide as too narrow.", "r²SCAN+U can choose the wrong magnetic order, or give one to a crystal that really has none."], "caution": "Some of these results are doubtful; see the notes after them.", "structure": {"cell": {"a": 5.966, "b": 8.188, "c": 2.919}, "sites": [["Mg", "4e", 0.25, 0.25, 0], ["Fe", "2c", 0.5, 0, 0.5], ["O", "4g", 0.2914, 0, 0], ["O", "4j", 0, 0.2725, 0.5]], "relaxed_in": "r²SCAN+U (U = 2.5 eV on Fe)", "starting_structure": "a calculated one from the Alexandria database"}, "values": {"electron_mass_mₑ": 1.5, "electron_masses_by_direction_mₑ": {"along c": 0.87, "along a": 2.0, "along b": 3.1}, "electron_density_of_states_mass_mₑ": 2.7, "effective_density_of_conduction_states_at_300_K_per_cm3": 1.1e+20, "distance_to_the_next_conduction_band_of_its_spin_eV": 0.29, "hole_mass_mₑ": 2.8, "hole_masses_by_direction_mₑ": {"along c": 1.1, "along a": 7.1, "along b": 33}, "hole_density_of_states_mass_mₑ": 7.1, "effective_density_of_valence_states_at_300_K_per_cm3": 4.8e+20, "distance_to_the_next_valence_band_of_its_spin_eV": 0.79}, "ground_state": {"method": "r²SCAN+U", "program": "dft", "energy_above_hull_meV_per_atom": 65, "magnetic_order": "antiferromagnetic"}, "notes_on_the_results": {"notes": ["HSE06 puts a band edge in another valley, so the masses may differ from these.", "The gap of these bands, 1.83 eV, is well under HSE06's, 3.06, but HSE06 can overstate the gaps of such compounds, so either may be the nearer.", "The magnetic cell is twice as large as the crystal's primitive cell. That folds the bands, so the next band can be the same one, brought from another wavevector."]}, "run_times": {"this_property": ["r²SCAN+U single point with band energies, 6 runs (14 atoms, 300 k-points, spin-polarised): from 7 s (bands at 1 k-point) to 24 s (bands at 320 k-points) on 16 vCPUs (AMD EPYC), summing to 1.8 min.", "BoltzTraP2, band interpolation and Boltzmann transport (14 atoms, 8 bands, 568 irreducible k-points): 8 s on 4 vCPUs (Intel Xeon).", "Together these used 29 vCPU-minutes."]}}